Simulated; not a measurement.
{"formula": "PtO2", "space_group": "P6_3mc", "property": "point defect", "of": {"defect": "interstitial Cu"}, "method": {"name": "HSE06 supercell at one k-point, with the atoms held where r²SCAN+rVV10 left them after a search in PBEsol, and corrected for its size", "program": "VASP 6.6.1, with our DFT code for the band gap and the permittivities, and pydefect 0.10.1 for the correction", "known_error": "Twelve levels of V to Ni in five semiconductors, none an oxide or halide, lay 0.2 eV too near the valence band on average and up to 0.75."}, "notes": ["Charges from +3 to −1 were calculated, in a supercell of 72 atoms whose images lie 10.3 Å apart. There, at one mean-value k-point, away from Γ, VASP relaxed 15 defect structures with PBEsol, and then, with r²SCAN+rVV10, the best at each charge that the defect held. A relaxation stops, often at its first step in the second functional, once it is predicted to gain under 4 meV more in the first or 8 meV in the second, and that gain is counted. One that runs out of steps may have up to 50 meV left. The size correction (after Kumagai and Oba) uses a static permittivity of 3.7 to 12.9 by axis.", "VASP then ran HSE06 on three of the defect's structures and on the perfect cell, with the atoms held. Those are the states that were stable in r²SCAN or might become so, with any other spin that lay lowest in PBEsol but that neither of the two could hold, and the hybrid hasn't tested any other charge. The valence-band top is the perfect cell's highest level, moved by r²SCAN's step from its k-point to the true top, and the gap of 3.0 eV is HSE06's by our DFT code. These values leave out spin–orbit coupling, which widens the ground state's gap by 0.02 eV.", "Where Cu has a partly filled d or f shell, its levels are less sure, since its structures and spins come from semilocal functionals, and a hybrid too can misplace such a shell.", "Each charge's spin was chosen at a k-point that splits degenerate levels, and in PBEsol unless another came close there, so a higher one may be the true one. Only its likeliest places were calculated, so a lower one may have been missed. Only the nearest neighbours are listed, so longer bonds may be left out.", "In such a compound of Pt, HSE06's gap may be too wide as well as too narrow, and the levels' depths err with it.", "The remaining notes are on the crystal's structure and ground state.", "In our tests on compounds of Rh, Ir, Pd, Pt or Au with oxygen or a halogen, the gap in r²SCAN+rVV10 was typically 30 to 50% narrower than HSE06's, which may itself be too wide."], "caution": "Some of these results are doubtful; see the notes after them.", "structure": {"cell": {"a": 3.118, "c": 8.246}, "sites": [["Pt", "2b", "1/3", "2/3", 0], ["O", "2a", 0, 0, 0.1133], ["O", "2b", "1/3", "2/3", 0.387]], "relaxed_in": "r²SCAN+rVV10", "starting_structure": "a calculated one from the Materials Project"}, "values": {"host_band_gap_eV": 3.04, "stable_charges": [1, 0], "further_charges_may_be_stable": true, "transition_levels": [{"charges": "+1/0", "above_valence_band_eV": 2.34, "below_conduction_band_eV": 0.71}]}, "ground_state": {"method": "r²SCAN+rVV10", "program": "our DFT code", "energy_above_hull_meV_per_atom": 73, "magnetic_order": "none"}, "notes_on_the_results": {"notes": ["As the Fermi level rises through the gap, the defect's charge goes from +1 to 0. (+1/0) lies 2.34 eV above the valence-band top and 0.71 eV below the conduction-band bottom. No negative state was found to be stable in the gap (but no starting structure put a second electron into the first one's distortion).", "Counting from the valence-band top, the study from r²SCAN+rVV10's energies, in the same gap, has (+1/0) at 2.40 eV. That study's energy at a charge of 0 isn't plain r²SCAN's, whose self-interaction tends to spread a carrier. The trapped electron's energy is taken from its orbital, as calculated in the same structure without that carrier.", "At a charge of +1, it has 6 O at 2.09 to 2.20 Å and 1 Pt at 2.44 Å. At a charge of 0, with one unpaired electron and 60% of the atoms' spin on one Pt, it has 6 O at 2.09 to 2.22 Å and 1 Pt at 2.44 Å.", "At a charge of 0, HSE06 leaves a force of 0.7 eV/Å, net of any in the perfect cell, on an atom, so that state might gain up to some tenths of an eV by relaxing. With self-interaction taken out, the study in r²SCAN traps an electron 0.64 eV from the conduction-band bottom, at a charge of 0. Methods can differ by half an eV or more on such a carrier, even on one structure.", "The remaining notes are on the crystal's structure and ground state.", "The crystal lies 73 meV per atom above another structure of this formula, a measured one (COD 1530633) in space group Pnnm."]}, "run_times": {"this_property": ["Our DFT code, r²SCAN single point, 2 runs (6 atoms): 5 s (192 k-points) and 7 s (720 k-points) on 4 vCPUs (AMD EPYC).", "Our DFT code, r²SCAN single point with band energies, 3 runs (6 atoms, 192 k-points): from 6 s (bands at 30 k-points) to 8 s (bands at 89 k-points) on 4 vCPUs (AMD EPYC), summing to 20 s.", "Our DFT code, HSE06 single point with band energies (6 atoms, 192 k-points, bands at 5 k-points): 35 s on 16 vCPUs (Intel Xeon).", "Our DFT code, r²SCAN single point with band energies (6 atoms, 324 k-points, bands at 4 k-points): 9 s on 4 vCPUs (Intel Xeon).", "Our DFT code, r²SCAN DFPT Γ-point phonons, permittivity and Born charges with their ground state (6 atoms, 324 k-points, further k-points of its own for the field's response): 71 s on 4 vCPUs (Intel Xeon).", "pydefect, finite-size charge corrections, 24 runs: 2 to 3 s each on 4 vCPUs, summing to 58 s.", "Its runs, timed or not, include those on the perfect crystal, and the semilocal search for the defect's structures."]}}